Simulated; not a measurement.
{"formula": "C15H18N4", "space_group": "P-1", "property": "orbital make-up of the electronic states", "method": {"name": "r²SCAN+rVV10, with Löwdin's projections of the states", "program": "our DFT code", "known_error": "In our tests on 61 crystals, our DFT code and VASP agreed within 0.05 eV on a centre and 1 point on a share nine times in ten, but another choice of orbitals often changes a share by 10 to 60% of itself, and typically moves a centre by 0.1 eV, or by 0.3 for an early metal's d and 0.7 for a metal's p."}, "notes": ["Our DFT code projects the states on free atoms' orbitals, made orthogonal by Löwdin's method, and our own script averages over energy, so counts and shares are approximate.", "A shell's centre is the mean energy of the middle 80% of its filled states, over all its element's atoms, and its marks are the means around their 10% and 90% points. Its count includes its share of the bonds, so a formally empty shell has one too.", "Energies are from the valence-band top, and states are counted down to −12 eV. A shell may have gaps between its marks, so its centre is a mean and needn't be a level. Weight in a distant band can pull a mark far out, and the centre too.", "The shares of the highest filled and the lowest empty state are means over any states that are degenerate with them. Those within 0.3 eV can differ, since a flatter band nearby can outweigh that state.", "The rest of the states lies in shells that aren't named, such as most elements' outer s, or in no orbital, as between the atoms."], "caution": "Some of these results are doubtful; see the notes after them.", "structure": {"cell": {"a": 7.646, "b": 7.251, "c": 12.85, "alpha": 81.17, "beta": 89.44, "gamma": 65.02}, "sites": [["C", "2i", -0.0147, 0.245, 0.4644], ["C", "2i", 0.0097, 0.2478, 0.6398], ["C", "2i", 0.0629, 0.7593, 0.2567], ["C", "2i", 0.1248, 0.7544, 0.6307], ["C", "2i", 0.1698, 0.3092, 0.132], ["C", "2i", 0.2371, 0.7624, 0.239], ["C", "2i", 0.2389, 0.783, 0.0424], ["C", "2i", 0.2469, 0.2608, 0.5355], ["C", "2i", 0.3286, 0.7637, 0.1414], ["C", "2i", 0.3339, 0.7791, 0.9509], ["C", "2i", 0.3808, 0.2659, 0.948], ["C", "2i", 0.4355, 0.2738, 0.5237], ["C", "2i", 0.5205, 0.7427, 0.1425], ["C", "2i", 0.4731, 0.2225, 0.2382], ["C", "2i", 0.4706, 0.2493, 0.0469], ["H", "2i", 0.0304, 0.2411, 0.8063], ["H", "2i", 0.0274, 0.8519, 0.6825], ["H", "2i", 0.09, 0.8033, 0.0376], ["H", "2i", 0.1161, 0.3365, 0.2095], ["H", "2i", 0.193, 0.5967, 0.6746], ["H", "2i", 0.0905, 0.4496, 0.0751], ["H", "2i", 0.1408, 0.1842, 0.1097], ["H", "2i", 0.2359, 0.8064, 0.608], ["H", "2i", 0.2593, 0.7942, 0.8768], ["H", "2i", 0.3193, 0.7599, 0.3081], ["H", "2i", 0.2343, 0.2802, 0.9434], ["H", "2i", 0.3997, 0.9261, 0.7493], ["H", "2i", 0.5187, 0.3448, 0.2452], ["H", "2i", 0.4523, 0.3237, 0.4415], ["H", "2i", 0.4075, 0.266, 0.7831], ["H", "2i", 0.4446, 0.8765, 0.4483], ["H", "2i", 0.4448, 0.3821, 0.571], ["H", "2i", 0.6258, 0.7793, 0.7005], ["N", "2i", 0.0942, 0.7565, 0.4435], ["N", "2i", 0.1568, 0.2517, 0.4491], ["N", "2i", 0.1815, 0.2578, 0.632], ["N", "2i", 0.3742, 0.259, 0.1364]], "relaxed_in": "r²SCAN+rVV10", "starting_structure": "a measured one from the Crystallography Open Database"}, "values": {"filled_shells": {"C 2p": {"electrons_per_atom": 2.8, "centre_eV": -5.77, "lower_mark_eV": -9.6, "upper_mark_eV": -2.5}, "H 1s": {"electrons_per_atom": 0.7, "centre_eV": -6.15, "lower_mark_eV": -10.1, "upper_mark_eV": -3.9}, "N 2p": {"electrons_per_atom": 3.5, "centre_eV": -4.53, "lower_mark_eV": -9.8, "upper_mark_eV": -1.4}}, "shares_within_0.3_eV_of_the_valence_band_top_percent": {"C 2p": 55, "N 2p": 36, "H 1s": 7, "the rest": 1}, "shares_within_0.3_eV_of_the_conduction_band_bottom_percent": {"C 2p": 71, "N 2p": 23, "H 1s": 3, "the rest": 3}, "shares_of_the_highest_filled_state_percent": {"C 2p": 56, "N 2p": 35, "H 1s": 7, "the rest": 1}, "shares_of_the_lowest_empty_state_percent": {"C 2p": 70, "N 2p": 23, "H 1s": 4, "the rest": 3}}, "ground_state": {"method": "r²SCAN+rVV10", "program": "our DFT code", "energy_above_hull_meV_per_atom": 159, "magnetic_order": "none"}, "notes_on_the_results": {"notes": ["What a shell has below the lowest energy that is counted, as in the 2s bands of N, O and F, is left out, so its count can be short. That limit may run through a band here, so the marks and centres of H 1s may depend on it.", "The remaining notes are on the crystal's structure and ground state.", "The crystal's relaxation moved far from the starting structure.", "Its volume ends 9% smaller and its cell's b ends 8% shorter than in the measured structure from which it began. The calculation leaves out thermal and zero-point expansion.", "In our tests on crystals of molecules, so narrow a gap in r²SCAN+rVV10 was typically 25 to 40% narrower than HSE06's, which may itself be too narrow."]}, "run_times": {"this_property": ["Our DFT code, r²SCAN+rVV10 single point with density of states (74 atoms, 48 k-points, 360-point k-mesh for the density of states): 2.8 min on 16 vCPUs (AMD EPYC)."]}}